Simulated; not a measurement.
{"formula": "LaYCuAg", "space_group": "P4mm", "property": "orbital make-up of the electronic states", "method": {"name": "r²SCAN, with Löwdin's projections of the states", "program": "our DFT code", "known_error": "In our tests on 61 crystals, our DFT code and VASP agreed within 0.05 eV on a centre and 1 point on a share nine times in ten, but another choice of orbitals often changes a share by 10 to 60% of itself, and typically moves a centre by 0.1 eV, or by 0.3 for an early metal's d and 0.7 for a metal's p."}, "notes": ["Our DFT code projects the states on free atoms' orbitals, made orthogonal by Löwdin's method, and our own script averages over energy, so counts and shares are approximate.", "A shell's centre is the mean energy of the middle 80% of its filled states, over all its element's atoms, and its marks are the means around their 10% and 90% points. Its count includes its share of the bonds, so a formally empty shell has one too.", "Energies are from the Fermi level, and states are counted down to −12 eV, or −17 for La 5d and Y 4d. A shell may have gaps between its marks, so its centre is a mean and needn't be a level. Weight in a distant band can pull a mark far out, and the centre too.", "Densities of states are of both spins, and are converged to about 5%, except beside narrow peaks and in dips. Those at the Fermi level are averaged over about 0.1 eV, so beside a steep edge they take in its tail.", "The rest of the states lies in shells that aren't named, such as most elements' outer s, or in no orbital, as between the atoms. Most metals' empty p shells aren't projected on, so their neighbours' counts and shares take in part of that weight.", "The d shells of La and Y are wide enough to take in part of the neighbours' states, so their weight in the filled states and at the Fermi level can be too high.", "The f shell of La is empty in the free atom, so its count is mixed in from other states, and its weight in the filled states and at the Fermi level depends much on the projection."], "structure": {"cell": {"a": 3.599, "c": 7.407}, "sites": [["La", "1a", 0, 0, 0], ["Y", "1a", 0, 0, 0.4712], ["Cu", "1b", 0.5, 0.5, 0.2634], ["Ag", "1b", 0.5, 0.5, 0.708]], "relaxed_in": "r²SCAN", "starting_structure": "a calculated one from the Alexandria database"}, "values": {"filled_shells": {"La 5d": {"electrons_per_atom": 2.4, "centre_eV": -1.67, "lower_mark_eV": -4.2, "upper_mark_eV": -0.2}, "La 4f": {"electrons_per_atom": 0.2, "centre_eV": -1.28, "lower_mark_eV": -4.0, "upper_mark_eV": -0.1}, "Y 4d": {"electrons_per_atom": 2.2, "centre_eV": -1.92, "lower_mark_eV": -4.6, "upper_mark_eV": -0.3}, "Cu 3d": {"electrons_per_atom": 9.7, "centre_eV": -3.07, "lower_mark_eV": -3.4, "upper_mark_eV": -2.6}, "Ag 4d": {"electrons_per_atom": 9.7, "centre_eV": -5.18, "lower_mark_eV": -5.4, "upper_mark_eV": -4.7}}, "states_at_the_fermi_level_per_eV_per_atom": 0.72, "mean_states_per_eV_per_atom_in_ranges_from_the_fermi_level": {"−1.5 to 0 eV": 0.62, "−0.3 to 0 eV": 0.76, "0 to 0.3 eV": 0.78, "0 to 1.5 eV": 0.96}, "shares_at_the_fermi_level_percent": {"La 5d": 42, "Y 4d": 27, "La 4f": 4, "Cu 3d": 4, "Ag 4d": 2, "the rest": 21}, "states_at_the_fermi_level_per_eV_per_atom_of_its_element": {"La 5d": 1.22, "La 4f": 0.12, "Y 4d": 0.77, "Cu 3d": 0.11, "Ag 4d": 0.056}}, "ground_state": {"method": "r²SCAN", "program": "our DFT code", "energy_above_hull_meV_per_atom": 30, "magnetic_order": "none"}, "notes_on_the_results": {"notes": ["Within 1.5 eV of the Fermi level the density of states, per eV and atom and averaged over about 0.1 eV, is highest (1.91) at the upper end of that range. Within 1.5 eV of the Fermi level it is lowest (0.26) at the lower end of that range."]}, "run_times": {"this_property": ["Our DFT code, r²SCAN single point with density of states (4 atoms, 500 k-points, 2,916-point k-mesh for the density of states): 47 s on 4 vCPUs (AMD EPYC)."]}}